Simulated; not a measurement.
{"formula": "ScCu9Sn2", "space_group": "R-3m", "property": "plasma frequency and Fermi velocity", "method": {"name": "r²SCAN", "program": "The DFT code and BoltzTraP2 26.3.1", "known_error": "In our tests on 28 metals, its plasma frequencies missed the measured ones by 13% in the median and were mostly too high, most of all in the magnets Fe and FeSn, at 1.7 and 2.6 times the measured."}, "notes": ["BoltzTraP2 interpolated the bands from 2480 irreducible k-points. The sums over the Fermi surface are at 300 K, without spin–orbit coupling. The plasma frequency is Drude's, unscreened. All electrons are taken to have one mean free path λ, which isn't calculated. Correlations that make electrons heavier are left out.", "The remaining notes are on the crystal's structure and ground state.", "r²SCAN puts grey tin, the reference for Sn, about 0.1 eV per atom too far below white tin, the metal (against the real difference in Mehl et al., arXiv:2010.07168). So a metal's formation energy can be about 0.1 eV too high for each Sn atom, as our fit to measured intermetallics also finds, with a wide scatter. That changes its energy above the hull only where elemental Sn is a competing phase."], "values": {"plasma_frequency_eV": 4.2, "rms_fermi_velocity_1e5_m_per_s": 4.34, "resistivity_times_mean_free_path_1e-16_ohm_m2": 13.2, "lowest_plasma_frequency_eV": 4.09, "highest_plasma_frequency_eV": 4.26, "resistivity_times_mean_free_path_along_best_axis_1e-16_ohm_m2": 13.1, "resistivity_times_mean_free_path_along_worst_axis_1e-16_ohm_m2": 13.4}, "structure": {"cell": {"a": 4.96, "c": 24.049}, "sites": [["Sc", "3a", 0, 0, 0], ["Cu", "3b", 0, 0, 0.5], ["Cu", "6c", 0, 0, 0.3337], ["Cu", "18h", 0.1653, 0.8347, 0.2504], ["Sn", "6c", 0, 0, 0.138]], "relaxed_in": "r²SCAN", "starting_structure": "a calculated one from the Alexandria database"}, "ground_state": {"method": "r²SCAN", "program": "dft", "energy_above_hull_meV_per_atom": 91, "magnetic_order": "none"}, "notes_on_the_results": {"notes": ["The plasma frequency is 4.26 eV in the ab plane and 4.09 along c, with a root mean square of 4.20. On their own k-mesh, these sums have 0.51 states per eV and atom at the Fermi level.", "The resistivity times λ is 13.1 × 10⁻¹⁶ Ω m² in the ab plane and 13.4 along c, with a harmonic mean of 13.2."]}, "run_times": {"this_property": ["r²SCAN single point with band energies (12 atoms, 256 k-points, bands at 58 k-points): 35 s on 4 vCPUs (Intel Xeon).", "r²SCAN single point with band energies, 12 runs (12 atoms, 256 k-points): from 8 s (bands at 413 k-points) to 58 s (bands at 320 k-points) on 16 vCPUs, summing to 5.5 min.", "BoltzTraP2, band interpolation and Boltzmann transport, 5 runs (12 atoms, 7 bands): from 6 s (58 irreducible k-points) to 54 s (2,480 irreducible k-points) on 4 vCPUs (AMD EPYC), summing to 86 s.", "Together these used 96 vCPU-minutes."]}}